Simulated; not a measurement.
{"material": "Ba₀.₅Pb₀.₅TiO₃/KNb₀.₇₅Sb₀.₂₅O₃ on SrTiO₃(001)", "family": "junctions of perovskite oxides", "design": {"substrate": "SrTiO3", "face": "001", "first": "Ba0.5Pb0.5TiO3", "second": "KNb0.75Sb0.25O3"}, "junction": "Ba₀.₅Pb₀.₅TiO₃/KNb₀.₇₅Sb₀.₂₅O₃ on SrTiO₃(001)", "structure": "perovskite", "substrate": "SrTiO₃", "face": "(001)", "method": {"program": "dft", "version": "0.2.0 for most permittivities and relaxations of superlattices", "settings": "PAW at 520 eV. Each layer is relaxed in r²SCAN as a strained bulk crystal. Its band edges are those of a dielectric-dependent hybrid, which is PBE0 with its share of exact exchange set once to the inverse of the layer's electronic permittivity in r²SCAN. r²SCAN adds the shifts from a finer k-mesh and from spin–orbit coupling. The potentials at the atoms of an r²SCAN superlattice line up the two layers, whose middles are held while the interfaces relax, and the barriers are the mean of its two interfaces'."}, "check_against_measurements": {"summary": "The barrier for holes was compared with five measured junctions (Schafranek et al., 2011; Treske et al., 2015; Baniecki et al., 2017; Kim et al., 2019; Hoffmann et al., 2026), which are too few for a verdict. Two of the five are photoemission values that their authors think 0.3 and 0.4 eV too small, and two more junctions were left out since laboratories disagree. Its mean error was 0.58 eV in a value, more than the measured values' mean size of 0.34 eV, and 0.43 eV in a change between two junctions, which beats predicting no change (0.73 eV) only through one of the five. Two barriers calculated as 1.1 eV were measured as 0.16 and 0.30 eV, and one calculated as −0.54 eV as 0.15 eV. HSE06, which hadn't been chosen beforehand, did better on the same five, with 0.37 eV in a value and 0.16 eV in a change. The barrier for electrons did worse than predicting no change, with a mean error of 1.2 eV on six junctions, whose values were derived from valence offsets and gaps, or from tunnelling fits that their authors call underestimates (Kim et al., 2017 and 2019; Cho et al., 2021). Alloys and the gaps are unchecked.", "properties": {"barrier for holes": {"bar": "missed, with too few cases, an error in a change of 0.43 eV, against a bar of 0.35 and 0.73 for predicting no change, and an error in a value of 0.58 eV, against a bar of 0.17", "least_change_taken_as_resolved": "0.75 eV"}}, "failed": {"barrier for electrons": "an error in a change of 0.83 eV, against a bar of 0.13 and 0.27 for predicting no change"}}, "warnings": "An alloy is one small ordered cell, the interfaces are undoped, and the atoms don't vibrate. Whether a layer could be grown, or would relax its strain, separate or take another structure, is untested. Each bulk layer keeps a centre of inversion, so a ferroelectric is calculated unpolarised. The superlattice's free planes can polarise. In five junctions with a titanate, barring their moves in the plane changed the r²SCAN line-up by up to 0.05 eV. Relaxed in the DFT code's r²SCAN, eleven alloys' lattice constants lay from 0.1% below to 0.8% above the interpolated ones, so an alloy's strains can be out by that much. Two B cations in equal amounts are in rock-salt order, whose gap may be far from a random alloy's. The layers share an AO plane at one interface and a BO₂ plane at the other, and the barriers are the mean of the two. Those planes leave no charge even where the cations' valences differ, so any electron gas is left out.", "definitions": "The barrier for electrons is the second layer's conduction edge less the first's, and that for holes is the first's valence edge less the second's. Of the four methods, the last is the result, and the only one that the check against measurements speaks of. The substrate only sets the lattice in the plane. Strain is positive under tension, against a lattice that in an alloy is interpolated linearly between calculated ones.", "barriers_from_the_first_layer_into_the_second_eV": {"r²SCAN": {"electrons": -0.494, "holes": 0.851}, "HSE06": {"electrons": -0.71, "holes": 1.184}, "dielectric-dependent hybrid": {"electrons": -0.499, "holes": 1.347}, "that hybrid with spin–orbit coupling": {"electrons": -0.477, "holes": 1.351}}, "calculated_alignment": "staggered (type II)", "layers": [{"material": "Ba₀.₅Pb₀.₅TiO₃", "is_an_ordered_model_of_an_alloy": true, "strains_along_the_cell_vectors_in_the_plane_percent": [-1.46, -1.46], "principal_strains_in_the_plane_percent": [-1.46, -1.46], "strain_along_the_growth_percent": 1.21, "mean_bonds_A": {"Ti–O": 1.971}, "mean_B_O_B_angles_degrees": {"in the plane": 179.4, "across the plane": 180.0}, "electronic_permittivity_r2scan": 6.72, "share_of_exact_exchange": 0.149, "orbitals_of_the_edges_r2scan": {"valence": {"O 2p": 0.739, "Pb 6s": 0.26}, "conduction": {"Ti 3d": 0.998}}, "gap_eV": {"r²SCAN": 1.756, "HSE06": 2.552, "dielectric-dependent hybrid": 2.501, "that hybrid with spin–orbit coupling": 2.465}, "structure_before_relaxing_A": {"symbols": ["O", "O", "O", "O", "O", "O", "O", "O", "O", "O", "O", "O", "Ti", "Ti", "Ti", "Ti", "Ba", "Pb", "Ba", "Pb"], "cell": [[5.524, 0.0, 0.0], [0.0, 5.524, 0.0], [0.0, 0.0, 7.999412]], "positions": [[1.2429, 1.5191, -0.199962], [4.0049, 1.2429, 0.199962], [1.5191, 4.2811, -0.199962], [4.2811, 4.0049, 0.199962], [0.276232, 0.0, 1.999853], [2.485768, 2.762, 1.999853], [1.2429, 1.5191, 4.199668], [4.0049, 1.2429, 3.799744], [1.5191, 4.2811, 4.199668], [4.2811, 4.0049, 3.799744], [-0.276232, 0.0, 5.999559], [3.038232, 2.762, 5.999559], [0.0, 0.0, 0.0], [2.762, 2.762, 0.0], [0.0, 0.0, 3.999706], [2.762, 2.762, 3.999706], [2.762, 0.0, 1.999853], [0.0, 2.762, 1.999853], [2.762, 0.0, 5.999559], [0.0, 2.762, 5.999559]]}, "structure_after_relaxing_A": {"symbols": ["O", "O", "O", "O", "O", "O", "O", "O", "O", "O", "O", "O", "Ti", "Ti", "Ti", "Ti", "Ba", "Pb", "Ba", "Pb"], "cell": [[5.524, 0.0, 0.0], [0.0, 5.524, 0.0], [0.0, 0.0, 8.024767]], "positions": [[1.37416, 1.387846, 8.024655], [4.149729, 1.387726, 0.000211], [1.374271, 4.136274, 8.024557], [4.14984, 4.136154, 0.000113], [0.000248, -8.2e-05, 2.006192], [2.761633, 2.762015, 2.006192], [1.37416, 1.387846, 4.012496], [4.149729, 1.387726, 4.012173], [1.374271, 4.136274, 4.012594], [4.14984, 4.136154, 4.012271], [5.523752, 8.2e-05, 6.018575], [2.762367, 2.761985, 6.018575], [-0.0, 0.0, 0.0], [2.762, 2.762, 0.0], [-0.0, 0.0, 4.012384], [2.762, 2.762, 4.012384], [2.762056, -6e-06, 2.006192], [0.000102, 2.761954, 2.006192], [2.761944, 6e-06, 6.018575], [-0.000102, 2.762046, 6.018575]]}}, {"material": "KNb₀.₇₅Sb₀.₂₅O₃", "is_an_ordered_model_of_an_alloy": true, "strains_along_the_cell_vectors_in_the_plane_percent": [-2.06, -2.06], "principal_strains_in_the_plane_percent": [-2.06, -2.06], "strain_along_the_growth_percent": 0.79, "mean_bonds_A": {"Nb–O": 1.972, "Sb–O": 1.971}, "mean_B_O_B_angles_degrees": {"in the plane": 179.9, "across the plane": 180.0}, "electronic_permittivity_r2scan": 4.97, "share_of_exact_exchange": 0.201, "orbitals_of_the_edges_r2scan": {"valence": {"O 2p": 0.999}, "conduction": {"Nb 4d": 1.0}}, "gap_eV": {"r²SCAN": 2.113, "HSE06": 3.026, "dielectric-dependent hybrid": 3.348, "that hybrid with spin–orbit coupling": 3.339}, "structure_before_relaxing_A": {"symbols": ["O", "O", "O", "O", "O", "O", "O", "O", "O", "O", "O", "O", "Nb", "Nb", "Nb", "Sb", "K", "K", "K", "K"], "cell": [[5.524, 0.0, 0.0], [0.0, 5.524, 0.0], [0.0, 0.0, 8.076076]], "positions": [[1.2429, 1.5191, -0.201906], [4.0049, 1.2429, 0.201906], [1.5191, 4.2811, -0.201906], [4.2811, 4.0049, 0.201906], [0.276194, 0.0, 2.019019], [2.485806, 2.762, 2.019019], [1.2429, 1.5191, 4.239944], [4.0049, 1.2429, 3.836132], [1.5191, 4.2811, 4.239944], [4.2811, 4.0049, 3.836132], [-0.276194, 0.0, 6.057057], [3.038194, 2.762, 6.057057], [0.0, 0.0, 0.0], [2.762, 2.762, 0.0], [0.0, 0.0, 4.038038], [2.762, 2.762, 4.038038], [2.762, 0.0, 2.019019], [0.0, 2.762, 2.019019], [2.762, 0.0, 6.057057], [0.0, 2.762, 6.057057]]}, "structure_after_relaxing_A": {"symbols": ["O", "O", "O", "O", "O", "O", "O", "O", "O", "O", "O", "O", "Nb", "Nb", "Nb", "Sb", "K", "K", "K", "K"], "cell": [[5.524, 0.0, 0.0], [0.0, 5.524, 0.0], [3e-06, 0.00018, 8.038849]], "positions": [[1.380288, 1.382622, 8.038934], [4.141558, 1.380292, -0.000123], [1.382445, 4.143888, 8.038971], [4.143715, 4.141558, -8.6e-05], [-0.000121, -6e-06, 2.009444], [2.762171, 2.762052, 2.010572], [1.382253, 1.382103, 4.019332], [4.141986, 1.38234, 4.019534], [1.382017, 4.14184, 4.019314], [4.141751, 4.142077, 4.019516], [5.524124, 0.000186, 6.029404], [2.761832, 2.762128, 6.028277], [-0.0, 0.0, 0.0], [2.762, 2.762, 0.0], [2e-06, 9e-05, 4.019424], [2.762002, 2.76209, 4.019424], [2.762002, 8.7e-05, 2.00522], [1.9e-05, 2.762016, 2.005229], [2.762002, 9.3e-05, 6.033628], [-1.5e-05, 2.762164, 6.033619]]}}], "superlattice": {"thicknesses_A": {"Ba₀.₅Pb₀.₅TiO₃": 22.1, "KNb₀.₇₅Sb₀.₂₅O₃": 26.1}, "atoms_held": [1, 3, 6, 8, 11, 14, 17, 20, 23, 26, 29, 31, 34, 36, 39, 42, 45, 48, 51, 53, 56, 59, 63, 66, 70, 73, 76, 79, 82, 85, 89, 92, 95, 98, 102, 105, 108, 111, 115, 118], "structure_before_relaxing_A": {"symbols": ["O", "O", "O", "O", "O", "O", "O", "O", "O", "O", "O", "O", "O", "O", "O", "O", "O", "O", "O", "O", "O", "O", "O", "O", "O", "O", "O", "O", "O", "O", "O", "O", "O", "Ti", "Ti", "Ti", "Ti", "Ti", "Ti", "Ti", "Ti", "Ti", "Ti", "Ti", "Ba", "Ba", "Ba", "Pb", "Pb", "Pb", "Ba", "Ba", "Pb", "Pb", "Pb", "O", "O", "O", "O", "O", "O", "O", "O", "O", "O", "O", "O", "O", "O", "O", "O", "O", "O", "O", "O", "O", "O", "O", "O", "O", "O", "O", "O", "O", "O", "O", "O", "O", "O", "O", "O", "O", "O", "O", "Nb", "Nb", "Nb", "Nb", "Nb", "Nb", "Nb", "Nb", "Nb", "Nb", "Sb", "Sb", "Sb", "K", "K", "K", "K", "K", "K", "K", "K", "K", "K", "K", "K", "K"], "cell": [[5.524, 0.0, 0.0], [0.0, 5.524, 0.0], [1e-05, 0.000585, 48.194369]], "positions": [[1.37417, 1.388431, 48.194256], [1.37416, 1.387846, 8.024655], [1.37416, 1.387846, 16.049422], [4.149729, 1.387726, 8.024978], [4.149729, 1.387726, 16.049745], [1.374281, 4.136859, 48.194158], [1.374271, 4.136274, 8.024557], [1.374271, 4.136274, 16.049324], [4.14984, 4.136154, 8.02488], [4.14984, 4.136154, 16.049647], [0.000248, 5.523918, 2.006192], [0.000248, 5.523918, 10.030959], [0.000248, 5.523918, 18.055726], [2.761633, 2.762015, 2.006192], [2.761633, 2.762015, 10.030959], [2.761633, 2.762015, 18.055726], [1.37416, 1.387846, 4.012496], [1.37416, 1.387846, 12.037263], [1.37416, 1.387846, 20.06203], [4.149729, 1.387726, 4.012173], [4.149729, 1.387726, 12.03694], [4.149729, 1.387726, 20.061707], [1.374271, 4.136274, 4.012594], [1.374271, 4.136274, 12.037361], [1.374271, 4.136274, 20.062128], [4.14984, 4.136154, 4.012271], [4.14984, 4.136154, 12.037038], [4.14984, 4.136154, 20.061805], [5.523752, 8.2e-05, 6.018575], [5.523752, 5.524082, 14.043342], [2.762367, 2.761985, 6.018575], [2.762367, 2.761985, 14.043342], [2.762367, 2.761985, 22.068109], [0.0, 0.0, -0.0], [5.524, 5.524, 8.024767], [5.524, 5.524, 16.049534], [2.762, 2.762, 8.024767], [2.762, 2.762, 16.049534], [5.524, 5.524, 4.012384], [5.524, 5.524, 12.037151], [5.524, 5.524, 20.061918], [2.762, 2.762, 4.012384], [2.762, 2.762, 12.037151], [2.762, 2.762, 20.061918], [2.762056, 5.523994, 2.006192], [2.762056, 5.523994, 10.030959], [2.762056, 5.523994, 18.055726], [0.000102, 2.761954, 2.006192], [0.000102, 2.761954, 10.030959], [0.000102, 2.761954, 18.055726], [2.761944, 5.524006, 6.018575], [2.761944, 5.524006, 14.043342], [5.523898, 2.762046, 6.018575], [5.523898, 2.762046, 14.043342], [5.523898, 2.762046, 22.068109], [1.380286, 1.382487, 24.077907], [1.380289, 1.382667, 32.116756], [1.380292, 1.382847, 40.155605], [4.141559, 1.380337, 24.077699], [4.141562, 1.380517, 32.116548], [4.141565, 1.380697, 40.155397], [4.141568, 1.380877, 48.194246], [1.382443, 4.143753, 24.077944], [1.382446, 4.143933, 32.116793], [1.382449, 4.144113, 40.155642], [4.143716, 4.141603, 24.077736], [4.143719, 4.141783, 32.116585], [4.143722, 4.141963, 40.155434], [4.143725, 4.142143, 48.194283], [5.52388, 5.524039, 26.087266], [5.523883, 5.524219, 34.126115], [5.523886, 5.524399, 42.164964], [2.762172, 2.762097, 26.088394], [2.762175, 2.762277, 34.127243], [2.762178, 2.762457, 42.166092], [1.382254, 1.382148, 28.097154], [1.382257, 1.382328, 36.136003], [1.38226, 1.382508, 44.174852], [4.141987, 1.382385, 28.097356], [4.14199, 1.382565, 36.136205], [4.141993, 1.382745, 44.175054], [1.382018, 4.141885, 28.097136], [1.382021, 4.142065, 36.135985], [1.382024, 4.142245, 44.174834], [4.141752, 4.142122, 28.097338], [4.141755, 4.142302, 36.136187], [4.141758, 4.142482, 44.175036], [0.000122, 5.524051, 22.068377], [0.000125, 5.524231, 30.107226], [0.000128, 5.524411, 38.146075], [0.000131, 0.000591, 46.184924], [2.761833, 2.762173, 30.106099], [2.761836, 2.762353, 38.144948], [2.761839, 2.762533, 46.183797], [5.524001, 5.524045, 24.077822], [5.524004, 5.524225, 32.116671], [5.524007, 5.524405, 40.15552], [2.762001, 2.762045, 24.077822], [2.762004, 2.762225, 32.116671], [2.762007, 2.762405, 40.15552], [2.762, 2.762, 0.0], [5.524003, 5.524135, 28.097246], [5.524006, 5.524315, 36.136095], [9e-06, 5.524495, 44.174944], [2.762003, 2.762135, 28.097246], [2.762006, 2.762315, 36.136095], [2.762009, 2.762495, 44.174944], [2.762003, 5.524132, 26.083042], [2.762006, 5.524312, 34.121891], [2.762009, 5.524492, 42.16074], [2e-05, 2.762061, 26.083051], [2.3e-05, 2.762241, 34.1219], [2.6e-05, 2.762421, 42.160749], [2.762, 5.523958, 22.072601], [2.762003, 5.524138, 30.11145], [2.762006, 5.524318, 38.150299], [2.762009, 5.524498, 46.189148], [5.523986, 2.762209, 30.111441], [5.523989, 2.762389, 38.15029], [5.523992, 2.762569, 46.189139]]}, "structure_after_relaxing_A": {"symbols": ["O", "O", "O", "O", "O", "O", "O", "O", "O", "O", "O", "O", "O", "O", "O", "O", "O", "O", "O", "O", "O", "O", "O", "O", "O", "O", "O", "O", "O", "O", "O", "O", "O", "Ti", "Ti", "Ti", "Ti", "Ti", "Ti", "Ti", "Ti", "Ti", "Ti", "Ti", "Ba", "Ba", "Ba", "Pb", "Pb", "Pb", "Ba", "Ba", "Pb", "Pb", "Pb", "O", "O", "O", "O", "O", "O", "O", "O", "O", "O", "O", "O", "O", "O", "O", "O", "O", "O", "O", "O", "O", "O", "O", "O", "O", "O", "O", "O", "O", "O", "O", "O", "O", "O", "O", "O", "O", "O", "O", "Nb", "Nb", "Nb", "Nb", "Nb", "Nb", "Nb", "Nb", "Nb", "Nb", "Sb", "Sb", "Sb", "K", "K", "K", "K", "K", "K", "K", "K", "K", "K", "K", "K", "K"], "cell": [[5.524, 0.0, 0.0], [0.0, 5.524, 0.0], [1e-05, 0.000585, 48.194369]], "positions": [[1.368232, 1.371664, 48.213392], [1.37416, 1.387846, 8.024655], [1.378118, 1.390984, 16.051952], [4.149729, 1.387726, 8.024978], [4.145615, 1.390739, 16.05219], [1.367632, 4.152427, 48.213804], [1.374271, 4.136274, 8.024557], [1.378382, 4.133386, 16.051975], [4.14984, 4.136154, 8.02488], [4.145829, 4.133111, 16.052223], [-6.4e-05, 5.523627, 2.063447], [0.000248, 5.523918, 10.030959], [6.2e-05, 5.524205, 18.038468], [2.761289, 2.761904, 1.982563], [2.761633, 2.762015, 10.030959], [2.761731, 2.762206, 18.07433], [1.378822, 1.395955, 4.018654], [1.37416, 1.387846, 12.037263], [1.359607, 1.404168, 20.060688], [4.145216, 1.395848, 4.01858], [4.149729, 1.387726, 12.03694], [4.164571, 1.404364, 20.06094], [1.378893, 4.127899, 4.018798], [1.374271, 4.136274, 12.037361], [1.359268, 4.120214, 20.061134], [4.145295, 4.127823, 4.018622], [4.14984, 4.136154, 12.037038], [4.164422, 4.120543, 20.060567], [5.523846, 3.3e-05, 6.046961], [5.523752, 5.524082, 14.043342], [2.762273, 2.761887, 6.018736], [2.762367, 2.761985, 14.043342], [2.762228, 2.762241, 22.093723], [0.001097, -0.000131, -0.137572], [5.524, 5.524, 8.024767], [5.523965, 5.524256, 16.072307], [2.762, 2.762, 8.024767], [2.761969, 2.762213, 16.022803], [5.523759, 5.52393, 3.962714], [5.524, 5.524, 12.037151], [5.523991, 5.524281, 20.105173], [2.761903, 2.761905, 4.060934], [2.762, 2.762, 12.037151], [2.761913, 2.762372, 20.022199], [2.762103, 5.523874, 2.010773], [2.762056, 5.523994, 10.030959], [2.761995, 5.524232, 18.077259], [0.001038, 2.762076, 2.076009], [0.000102, 2.761954, 10.030959], [4.4e-05, 2.762287, 18.02524], [2.761893, 5.523928, 6.022191], [2.761944, 5.524006, 14.043342], [5.523749, 2.761929, 6.042244], [5.523898, 2.762046, 14.043342], [5.523845, 2.762145, 21.833725], [1.367899, 1.389909, 24.068507], [1.380289, 1.382667, 32.116756], [1.381167, 1.381704, 40.151451], [4.140612, 1.374438, 24.070649], [4.141562, 1.380517, 32.116548], [4.142878, 1.381673, 40.151342], [4.154774, 1.37194, 48.213704], [1.383697, 4.150432, 24.070491], [1.382446, 4.143933, 32.116793], [1.381325, 4.143297, 40.151446], [4.156277, 4.134725, 24.068658], [4.143719, 4.141783, 32.116585], [4.142784, 4.143254, 40.151357], [4.15428, 4.153282, 48.213064], [5.52415, 5.524421, 26.082416], [5.523883, 5.524219, 34.126115], [5.524038, 5.524374, 42.158503], [2.761986, 2.762287, 26.098196], [2.762175, 2.762277, 34.127243], [2.762139, 2.762293, 42.154583], [1.380124, 1.380123, 28.103847], [1.382257, 1.382328, 36.136003], [1.381075, 1.382188, 44.162218], [4.14404, 1.380206, 28.104165], [4.14199, 1.382565, 36.136205], [4.142165, 1.38133, 44.162488], [1.380056, 4.144379, 28.104124], [1.382021, 4.142065, 36.135985], [1.38204, 4.143534, 44.162282], [4.14398, 4.144459, 28.103752], [4.141755, 4.142302, 36.136187], [4.143069, 4.142538, 44.162361], [-8.8e-05, 5.524464, 22.053881], [8.5e-05, 5.524247, 30.112602], [0.000128, 5.524411, 38.146075], [0.000163, 0.000468, 46.180171], [2.762, 2.762297, 30.10769], [2.761836, 2.762353, 38.144948], [2.761902, 2.762402, 46.150919], [5.523999, 5.524289, 24.094558], [5.524004, 5.524225, 32.116671], [5.524066, 5.524193, 40.146835], [2.761991, 2.762292, 24.046654], [2.762004, 2.762225, 32.116671], [2.762061, 2.762186, 40.14677], [2.762955, 2.76187, -0.054505], [5.524079, 5.52432, 28.108061], [5.524006, 5.524315, 36.136095], [5.524081, 5.524424, 44.158174], [2.762055, 2.762308, 28.089324], [2.762006, 2.762315, 36.136095], [2.762068, 2.762419, 44.153656], [2.761999, 5.524293, 26.08148], [2.762006, 5.524312, 34.121891], [2.761971, 5.524376, 42.151705], [-4e-06, 2.762225, 26.081527], [2.3e-05, 2.762241, 34.1219], [4.5e-05, 2.762276, 42.15212], [2.762052, 5.524363, 22.012896], [2.762059, 5.524322, 30.111092], [2.762006, 5.524318, 38.150299], [2.762192, 5.524524, 46.188104], [5.524074, 2.762278, 30.111], [5.523989, 2.762389, 38.15029], [5.524311, 2.762413, 46.199238]]}}, "run_times": ["r²SCAN relaxation of a strained layer in the DFT code, 4 runs (20 atoms): 26 to 48 s each on 16 vCPUs (AMD EPYC, Intel Xeon).", "r²SCAN bands and permittivity of a strained layer in the DFT code, 2 runs (20 atoms): 89 to 137 s each on 16 vCPUs (AMD EPYC, Intel Xeon).", "r²SCAN, HSE06, dielectric-dependent hybrid and spin–orbit levels of a strained layer in the DFT code, 2 runs (20 atoms): 128 to 130 s each on 16 vCPUs (AMD EPYC).", "r²SCAN relaxation of the superlattice (120 atoms): 343 s on 16 vCPUs (Intel Xeon)."]}